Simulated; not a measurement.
{"formula": "CaNbWO6", "space_group": "Pc", "property": "electric field gradients and quadrupole couplings", "method": {"name": "r²SCAN+U (U = 3 eV on W)", "program": "dft", "known_error": "In our tests on 74 crystals, none a known magnet or with a U, 83 quadrupole couplings lay typically 10% from the measured ones, but small ones can be far off, and in four salts with nearly degenerate d orbitals Fe's Mössbauer splittings were mostly 1.6 to 3 times too large."}, "notes": ["The gradients are for atoms at rest. Vzz is the tensor's principal value of largest size. A coupling is the size of eQVzz/h, for the isotope's tabulated quadrupole moment Q (Stone, IAEA, INDC(NDS)-0833, 2021). A site's number counts its element's sites in the structure's order.", "Spin–orbit coupling is left out, which can move the gradients at and beside W. In our tests it moved some heavy elements' by next to nothing, and Bi's in Bi₂Se₃ by over half.", "We haven't compared a gradient at W with measurement, so the known error doesn't cover it.", "The gradients are those of the magnetic state, whose order, uneven filling of the orbitals or slight distortion can give a site a gradient or an asymmetry that the structure's symmetry forbids. Where it makes a site's atoms differ, the largest is given. An NQR line leaves out the hyperfine field of that order, which would split it.", "The remaining notes are on the crystal's structure and ground state.", "The gap in r²SCAN+U may be too narrow, but a U on Mo or W can also open a gap in a crystal that is really a metal.", "The magnetic orders were compared without spin–orbit coupling, which is strong on W, and can change which is lowest.", "r²SCAN+U can choose the wrong magnetic order, or give one to a crystal that really has none.", "A U can give moments to a compound with one d electron that really has none, as it does the metal SrVO₃, and VO₂, whose ions really pair.", "With a U, an order of the d orbitals can distort a crystal far more than it really does."], "caution": "Some of these results are doubtful; see the notes after them.", "values": {"sites": {"Ca": {"Vzz_1e21_V_per_m2": 2.75, "asymmetry": 0.81, "isotope": "43Ca", "quadrupole_coupling_size_MHz": 2.71, "highest_NQR_line_MHz": 0.54}, "Nb": {"Vzz_1e21_V_per_m2": -8.19, "asymmetry": 0.16, "Vzz_axis": "towards a neighbouring O", "isotope": "93Nb", "quadrupole_coupling_size_MHz": 63.4, "highest_NQR_line_MHz": 10.5}, "W": {"Vzz_1e21_V_per_m2": -11.5, "asymmetry": 0.33}, "O1": {"Vzz_1e21_V_per_m2": -4.61, "asymmetry": 0.89, "isotope": "17O", "quadrupole_coupling_size_MHz": 2.85, "highest_NQR_line_MHz": 0.767}, "O2": {"Vzz_1e21_V_per_m2": 2.2, "asymmetry": 0.72, "isotope": "17O", "quadrupole_coupling_size_MHz": 1.36, "highest_NQR_line_MHz": 0.378}, "O3": {"Vzz_1e21_V_per_m2": -4.29, "asymmetry": 0.9, "isotope": "17O", "quadrupole_coupling_size_MHz": 2.65, "highest_NQR_line_MHz": 0.713}, "O4": {"Vzz_1e21_V_per_m2": -3.59, "asymmetry": 0.33, "isotope": "17O", "quadrupole_coupling_size_MHz": 2.22, "highest_NQR_line_MHz": 0.653}, "O5": {"Vzz_1e21_V_per_m2": -1.43, "asymmetry": 0.59, "isotope": "17O", "quadrupole_coupling_size_MHz": 0.888, "highest_NQR_line_MHz": 0.251}, "O6": {"Vzz_1e21_V_per_m2": 4.07, "asymmetry": 0.64, "isotope": "17O", "quadrupole_coupling_size_MHz": 2.52, "highest_NQR_line_MHz": 0.708}}}, "structure": {"cell": {"a": 4.866, "b": 4.89, "c": 10.587, "beta": 115.78}, "sites": [["Ca", "2a", 0, 0.248, 0], ["Nb", "2a", 0.3112, 0.2343, 0.3287], ["W", "2a", 0.6708, 0.2702, 0.6697], ["O", "2a", 0.0215, 0.4701, 0.812], ["O", "2a", 0.3228, 0.0798, 0.4997], ["O", "2a", 0.4066, 0.4467, 0.1923], ["O", "2a", 0.5977, 0.0579, 0.8026], ["O", "2a", 0.691, 0.4154, 0.5085], ["O", "2a", 0.9877, 0.0305, 0.1923]], "relaxed_in": "r²SCAN+U (U = 3 eV on W)", "starting_structure": "a calculated one from the Alexandria database"}, "ground_state": {"method": "r²SCAN+U", "program": "dft", "energy_above_hull_meV_per_atom": 100, "magnetic_order": "antiferromagnetic"}, "notes_on_the_results": {"notes": ["By Löwdin's projections, Nb's d orbitals hold 3.03 electrons, and dxy + dx²−y² − (dxz + dyz)/2 − dz² is −0.04, with z along the axis of Vzz. These counts move charge from anions to cations, so they compare only between sites with like neighbours, and to about 0.03 electron. A positive imbalance makes Vzz more positive, but uneven p orbitals, which aren't counted, often outweigh it.", "Where the asymmetry is near 1, Vzz's sign and axis say little.", "The remaining notes are on the crystal's structure and ground state.", "The crystal's relaxation began in space group P4_2nm with 18 atoms in the primitive cell, and didn't keep that symmetry.", "Against the structure on which the magnetic orders were first compared, the lowest one's relaxation strains the crystal by up to 1.6% and shifts atoms by up to 0.12 Å.", "The electrons with a U may settle in several states, and this is the lowest that a search found in this cell."]}, "run_times": {"this_property": ["r²SCAN+U single point with electric field gradients (36 atoms, 90 k-points, spin-polarised): 4.4 min on 16 vCPUs (Intel Xeon).", "r²SCAN+U single point (36 atoms, 90 k-points, spin-polarised): 4.4 min on 16 vCPUs (AMD EPYC).", "Together these used 2.4 vCPU-hours."]}}